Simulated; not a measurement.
{"formula": "Li2ZnSnSe4", "space_group": "Pc", "property": "relaxed structure and ground state", "method": {"name": "r²SCAN0", "program": "dft", "in_general": "The crystal is relaxed with density functional theory in a plane-wave PAW code, using r²SCAN0, a hybrid of r²SCAN with a quarter of exact exchange, with spin. DFT starts from a learned potential's guess (PET-MAD or PET-OMat) where that lies near the starting structure, and from the starting structure too where the guess goes far. A few collinear magnetic orders are tried wherever a moment survives, and the relaxation keeps the starting symmetry unless such an order lowers it. All this is at 0 K, for perfectly ordered crystals, without zero-point energy, spin–orbit coupling, a Hubbard U or long-range dispersion forces. Here r²SCAN relaxes each crystal first and searches its magnetic orders. r²SCAN0 then relaxes it again on a coarser k-mesh, and its energy is corrected to the usual mesh by the change that r²SCAN shows between the two. In HSE06, where we tested it, that leaves an error of about 2 meV per atom in an insulator, and up to 20 in a metal. Where both functionals give a crystal no moments and a gap of over 0.15 eV, and r²SCAN shows that the coarser mesh displaces its structure, that is corrected in the same way."}, "values": {"volume_Å3_per_atom": 24.62, "density_g_per_cm3": 4.33, "formation_energy_eV_per_atom": -1.028, "band_gap_eV": 3.6, "least_direct_gap_eV": 3.6, "magnetic_order": "none"}, "structure": {"cell": {"a": 6.704, "b": 7.043, "c": 10.696, "beta": 128.75}, "sites": [["Li", "2a", 0, 0.1601, 0], ["Li", "2a", 0.2528, 0.3341, 0.7546], ["Zn", "2a", 0.7469, 0.3249, 0.2503], ["Sn", "2a", 0.4989, 0.1731, 0.5023], ["Se", "2a", 0.1181, 0.1816, 0.4981], ["Se", "2a", 0.3812, 0.3279, 0.2522], ["Se", "2a", 0.626, 0.1652, 0.0077], ["Se", "2a", 0.8666, 0.3442, 0.7491]], "relaxed_in": "r²SCAN0", "starting_structure": "a measured one from the Crystallography Open Database", "before_relaxation": {"space_group": "Pc", "cell": {"a": 6.685, "b": 7.03, "c": 10.671, "beta": 128.74}, "sites": [["Li", "2a", 0, 0.159, 0], ["Li", "2a", 0.262, 0.3307, 0.766], ["Zn", "2a", 0.7396, 0.3249, 0.248], ["Sn", "2a", 0.4905, 0.1733, 0.4991], ["Se", "2a", 0.1115, 0.1819, 0.4969], ["Se", "2a", 0.3713, 0.329, 0.2493], ["Se", "2a", 0.6181, 0.165, 0.0036], ["Se", "2a", 0.8616, 0.343, 0.7473]]}}, "measured": ["Measured at an unlisted temperature: a = 6.685 Å, b = 7.030 Å, c = 10.671 Å and β = 128.74° (Zhang et al., Dalton Transactions, 2015; COD 7035178). The relaxed volume is 0.7% larger. In the measured cell, the relaxed fractional coordinates put every atom within 0.11 Å of its measured place."], "notes_on_the_results": {"notes": ["Relaxed Li₂ZnSnSe₄: space group Pc, 16 atoms in the primitive cell, 24.62 Å³ per atom, 4.33 g/cm³", "Neighbours: Li1 and Li2 have 4 Se at 2.53 to 2.58 Å [LiSe₄ tetrahedron, angles 106 to 114°]. Zn has 4 Se (2 at 2.45, 1 at 2.46 and 1 at 2.47 Å) [ZnSe₄ tetrahedron, angles 106 to 113°]. Sn has 4 Se (1 at 2.51, 2 at 2.52 and 1 at 2.53 Å) [SnSe₄ tetrahedron]. Se1, Se2, Se3 and Se4 have 1 Zn at 2.45 to 2.47 Å, 1 Sn at 2.51 to 2.53 Å and 2 Li at 2.53 to 2.58 Å.", "Formation energy: −1.028 eV per atom, from bcc Li (space group Im-3m), hcp Zn (space group P6_3/mmc), grey Sn (space group Fd-3m) and trigonal Se (space group P3_121).", "Magnetism: no moments.", "r²SCAN had relaxed the crystal to 24.89 Å³ per atom.", "Band gap (r²SCAN0): 3.60 eV, direct, at Γ. On this structure r²SCAN's gap is 2.18 eV, and direct."]}, "run_times": {"this_calculation": ["r²SCAN single point, 2 runs (16 atoms): 19 s (18 k-points) and 24 s (36 k-points, spin-polarised) on 4 vCPUs.", "r²SCAN single point, 2 runs (16 atoms, 96 k-points): 17 to 19 s each on 16 vCPUs.", "r²SCAN relaxation (16 atoms, 36 k-points, 4 steps): 8 s on 16 vCPUs (AMD EPYC).", "r²SCAN0 relaxation (16 atoms, 18 k-points, 5 steps): 98 s on 16 vCPUs (AMD EPYC).", "r²SCAN single point with band energies (16 atoms, 36 k-points, bands at 90 k-points): 17 s on 16 vCPUs (AMD EPYC).", "r²SCAN single point with band energies (16 atoms, 36 k-points, bands at 6 k-points): 37 s on 4 vCPUs (Intel Xeon).", "r²SCAN0 single point with band energies (16 atoms, 36 k-points, bands at 3 k-points): 66 s on 16 vCPUs (AMD EPYC).", "Together these used 65 vCPU-minutes."]}}